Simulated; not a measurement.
{"formula": "Rb2Np(PO4)2", "space_group": "P-3", "property": "effective masses", "method": {"name": "r²SCAN without spin–orbit coupling or phonons, as the bare bands' conductivity masses, averaged over each edge's carriers at 300 K", "program": "The DFT code and BoltzTraP2 26.3.1"}, "notes": ["A carrier's mass is the harmonic mean over directions.", "The distance to the next band is the least at one k-point, among the states within 0.1 eV of the edge.", "The masses are averaged over magnetic domains.", "The moments are held in their order, which a real crystal may have lost at 300 K. Another order, even of nearly the same energy, can halve or double a heavy mass.", "Values are capped at 50 mₑ. A heavier mass is only rough, and the interpolation's noise can make it far too light.", "In reality an actinide's 5f bands are much changed by spin–orbit coupling and by correlation, which are left out, so the figures for any edge that is made of them are only a rough guide.", "The remaining notes are on the crystal's structure and ground state.", "A partly filled 5f shell has several states in r²SCAN, and a calculation can end in one that is up to 0.1 eV per atom above the lowest, with another gap and another ranking of the magnetic orders.", "The ground state's moments on neptunium are the spins alone, without the orbital moments that spin–orbit coupling brings. The real moments on neptunium, and their order, may be quite different, or they may vanish.", "r²SCAN puts the filled 5f levels of neptunium too high and the empty ones too low, so the real gap may be much wider than r²SCAN's, as it was by 1.5 to 2 eV in our tests of three dioxides.", "With spin–orbit coupling a gap in r²SCAN is usually too narrow, so it needn't be nearer the real one than the gap without.", "r²SCAN can choose the wrong magnetic order, or give one to a crystal that really has none."], "caution": "Some of these results are doubtful; see the notes after them.", "values": {"electron_mass_mₑ": "over 50", "electron_masses_by_direction_mₑ": {"in the ab plane": "over 50", "along c": "over 50"}, "electron_density_of_states_mass_mₑ": 27, "effective_density_of_conduction_states_at_300_K_per_cm3": 3.4e+21, "distance_to_the_next_conduction_band_of_its_spin_eV": 0.05, "hole_mass_mₑ": 33, "hole_masses_by_direction_mₑ": {"in the ab plane": 22, "along c": "over 50"}, "hole_density_of_states_mass_mₑ": 21, "effective_density_of_valence_states_at_300_K_per_cm3": 2.4e+21, "distance_to_the_next_valence_band_of_its_spin_eV": 0.0}, "structure": {"cell": {"a": 5.327, "c": 9.593}, "sites": [["Rb", "2d", "1/3", "2/3", 0.3543], ["Np", "1a", 0, 0, 0], ["P", "2d", "1/3", "2/3", 0.8044], ["O", "2d", "1/3", "2/3", 0.6467], ["O", "6g", 0.0866, 0.3733, 0.8608]], "relaxed_in": "r²SCAN", "starting_structure": "a guess, made by putting other elements into another crystal's structure, and relaxing or resizing it with learned potentials"}, "ground_state": {"method": "r²SCAN", "program": "dft", "energy_above_hull_meV_per_atom": 0, "magnetic_order": "antiferromagnetic", "kind_of_order_is_decided_in_this_method": false}, "notes_on_the_results": {"notes": ["Electrons: 220 mₑ in the ab plane and 3300 along c, with a harmonic mean of 320. Their density-of-states mass, with all bands and valleys, is 26.6 mₑ. At the edge's own wavevector, the next band of its spin lies 0.07 eV higher. Among the states within 0.1 eV of the edge, that vertical distance falls to about 0.05 eV.", "Holes: 22.2 mₑ in the ab plane and 880 along c, with a harmonic mean of 32.9. Their density-of-states mass, with all bands and valleys, is 21.1 mₑ. At the edge's own wavevector, the next band of its spin lies 0.08 eV lower. Among the states within 0.1 eV of the edge, that vertical distance falls to zero.", "The gap of these bands, 2.00 eV, is well under HSE06's, 4.03, so their edges may be other states than the real ones, or have other shapes.", "The magnetic cell is twice as large as the crystal's primitive cell. That folds the bands, so the next band can be the same one, brought from another wavevector.", "The remaining notes are on the crystal's structure and ground state.", "The magnetic order is undecided, since the states that were compared may fill their orbitals differently."], "on_the_method": {"known_error": "We have no test on magnets or on bands as narrow as its electrons' and holes', whose masses depend strongly on the functional, and whose real carriers often hop as small polarons."}}, "run_times": {"this_property": ["r²SCAN single point with band energies, 4 runs (26 atoms, 80 k-points, spin-polarised): from 77 s (bands at 68 k-points) to 2.6 min (bands at 320 k-points) on 16 vCPUs, summing to 8.5 min.", "BoltzTraP2, band interpolation and Boltzmann transport (26 atoms, 16 bands, 236 irreducible k-points): 5 s on 4 vCPUs (AMD EPYC).", "Together these used 2.3 vCPU-hours."]}}